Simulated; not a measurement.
{"formula": "Ga2GeO5", "space_group": "Cmcm", "property": "pair of antisites", "of": {"defect": "Ga and Ge on each other's sites", "charge": 0}, "method": {"name": "r²SCAN supercell, relaxed in a fixed cell", "program": "dft", "known_error": "It wasn't checked against measurement; in our tests larger cells changed it by up to 0.52 eV, and may change it by more where the two atoms aren't neighbours or leave their sites."}, "notes": ["Two nearby atoms of unlike elements, from among Ga and Ge, were exchanged in a supercell of 96 atoms that repeats every 10.4 Å, and all atoms were relaxed in the fixed cell.", "Only the neutral defect was calculated, though in a crystal with a gap a charged one may cost less.", "The remaining notes are on the crystal's structure and ground state.", "The gap in r²SCAN is typically 20 to 30% too narrow, by our tests."], "values": {"energy_to_exchange_two_nearby_atoms_eV": 0.26}, "structure": {"cell": {"a": 3.65, "b": 9.767, "c": 9.594}, "sites": [["Ga", "8f", 0, 0.133, 0.0678], ["Ge", "4c", 0, 0.8149, 0.25], ["O", "4c", 0, 0.2566, 0.25], ["O", "8f", 0, 0.0549, 0.6157], ["O", "8f", 0, 0.3112, 0.589]], "relaxed_in": "r²SCAN", "starting_structure": "a calculated one from the Alexandria database"}, "ground_state": {"method": "r²SCAN", "program": "dft", "energy_above_hull_meV_per_atom": 56, "magnetic_order": "none"}, "notes_on_the_results": {"notes": ["The cheapest pair is Ga–Ge (3.09 Å), whose exchange takes 0.26 eV.", "The mean distance to the atoms that were nearest to each site goes from 1.91 to 1.86 Å with Ge on Ga's site (4 O) and from 1.90 to 1.99 Å with Ga on Ge's site (6 O, which end at 1.83 to 2.23 Å).", "The crystal's gap in r²SCAN is 3.45 eV, and the swap leaves no level deep in it, and no free electrons or holes.", "A learned potential (PET-OMat) gave DFT its first guesses, and found no other low minimum by pushing the atoms around this pair, leaving aside any in which it goes back. Also relaxed: another Ga–Ge (3.09 Å), 0.14 eV higher."]}, "run_times": {"this_property": ["The learned potential PET-OMat, relaxations of a supercell with an antisite pair, 2 runs (96 atoms, 1 defect position): 65 to 69 s each on 16 vCPUs (AMD EPYC).", "r²SCAN relaxation in a fixed cell, 2 runs (96 atoms, 6 k-points, 5 steps): 30 to 33 s each on 16 vCPUs (AMD EPYC).", "r²SCAN single point, 3 runs (96 atoms): from 31 s to 40 s (both of those: 6 k-points, spin-polarised) on 16 vCPUs (AMD EPYC), summing to 1.8 min.", "r²SCAN single point, 2 runs (16 atoms): 6 s (36 k-points) and 13 s (120 k-points) on 4 vCPUs (AMD EPYC).", "r²SCAN relaxation in a fixed cell, 2 runs (96 atoms, 6 k-points): 2.3 min (4 steps) and 3.9 min (6 steps) on 4 vCPUs (Intel Xeon).", "r²SCAN single point, 3 runs (96 atoms): from 2.7 min (6 k-points, spin-polarised) to 3.6 min (20 k-points) on 4 vCPUs (Intel Xeon), summing to 9.6 min.", "Together these used 2.4 vCPU-hours.", "Its runs, timed or not, include those on the perfect crystal."]}}